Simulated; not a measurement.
{"series": "on bare Ti(0001): a precursor of Mo dissociates at its bond to Cl", "what_changes": "the rest of the precursor", "about": "These values are gathered from the members' own records, and the series may have further members that aren't given here. A pair of members is compared in the methods that have both. The methods disagree on it if two put it in opposite orders, each by more than any stated margin, and it's otherwise too close to tell if one is within that margin. Signs are counted likewise. A percentage is null where the mean size is within the margin. Agreement between methods doesn't show that they're right.", "quantities": [{"quantity": "the saddle's energy from the gas, in eV", "methods_and_checks": ["Plane-wave PAW DFT on slabs in the DFT code, with no zero-point terms. A learned potential proposed the structures, r²SCAN+rVV10 converged them, and any other method is a single point on those. This sort of step missed our check against measurements. Against 10 barriers from the gas to the dissociation of H₂, CH₄ and NH₃ on elemental metals, derived from experiments, r²SCAN+rVV10 was off by 0.34 eV on average (55% of their mean size), and too low in 9. Of 24 differences over 0.3 eV between those cases, r²SCAN+rVV10 had the right sign in 24, and was off by 0.26 eV (35%) on average. Most of the references are for a rigid face, where ours relaxes. That of H₂ on Ru is on the way in from the gas, where ours is a later saddle. No precursor was checked. The methods' agreement is therefore also counted without them."], "members": [{"member": "MoCl₅", "note": "Its own record lists a doubt. The program warned of one of its states in rev-vdW-DF2.", "r²SCAN+rVV10": -8.75, "rev-vdW-DF2": -8.85, "RPBE": -6.46}, {"member": "MoO₂Cl₂", "note": "Its own record lists a doubt. Its path starts with one bond already parted, for which no saddle was located. The program warned of one of its states in rev-vdW-DF2.", "r²SCAN+rVV10": -9.21, "rev-vdW-DF2": -9.25, "RPBE": -6.83}], "agreement": {"margin": 0.03, "rev-vdW-DF2 against r²SCAN+rVV10": {"on_each_member's_sign": {"agree": 2, "disagree": 0}, "on_each_pair's_order": {"agree": 1, "disagree": 0}, "mean_difference": -0.07, "mean_absolute_difference_as_percent_of_the_mean_size": 0.8, "mean_absolute_difference_in_changes_between_members_as_percent_of_their_mean_size": 13.0}, "RPBE against r²SCAN+rVV10": {"on_each_member's_sign": {"agree": 2, "disagree": 0}, "on_each_pair's_order": {"agree": 1, "disagree": 0}, "mean_difference": 2.34, "mean_absolute_difference_as_percent_of_the_mean_size": 26.0, "mean_absolute_difference_in_changes_between_members_as_percent_of_their_mean_size": 19.6}}}]}